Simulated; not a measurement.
{"material": "amorphous Sr₀.₈In₀.₂O₁.₁ on 4H-SiC", "family": "amorphous insulators on GaN and silicon carbide", "design": {"channel": "4H-SiC", "host": "Sr", "guest": "In", "share": 0.2, "nitrogen": 0}, "what": "band alignment of amorphous Sr₀.₈In₀.₂O₁.₁ on 4H-SiC(0001)", "method": "The line-up is the mean of 10 stacks in r²SCAN, and the insulator's edges are the median of 6 vibrating cells in dielectric-dependent PBE0. All were quenched with the learned potential PET-MAD. The channel's edges are HSE06's, with spin–orbit coupling. The code is our DFT code, but for the channel's lattice and spin–orbit shift and the permittivity, which are VASP's. The interfaces are abrupt, with no interlayer. A stack has a gap if r²SCAN gives it over 0.3 eV at its one k-point. The others are averaged in, and the barriers are unsound if they are the majority. VASP is version 6.6.1, in our patched build r9 for the channel, and our patched build r10 for the permittivity. Stacks and cells of the glass are tested by their structures, with limits of our own, and those that fail are left out of the means. A stack fails if no chain of bonds leads through its insulator, if it holds a molecule of N₂, or if it partly crystallised. A cell of the glass fails for either of the last two reasons, and also counts as partly crystallised if neighbouring cations' bond-order vectors q₆ overlap by over 0.5 on average. One with a bond between two anions is also run in r²SCAN on 2×2×2 k-points, and fails unless it has a gap of at least 0.5 eV there. Any that fail several tests are counted under only one. The method's own check against measurements was made without these tests. PET-MAD gives forces in two ways, as the gradient of its energy and by a quicker direct prediction, which needn't agree with it. The glass alone was quenched with the gradient. The stacks, and the glasses in the method's own check against measurements, were quenched with the direct forces. On average, the middles of the stacks' films are 86% as dense as the glass. The optical permittivity is from r²SCAN in VASP.", "check_against_measurements": {"summary": "Barriers for holes were compared with 18 photoemission values from three groups, mostly of simple oxides on GaN. A change of insulator within one group's values was 0.63 eV off, against 1.03 eV for predicting no change, but among the metal oxides alone it was hardly better than predicting no change. Barriers for electrons failed the same check (1.6 eV off, no better than no change), and oxynitrides, the interface's own dipole and the other properties are unchecked.", "properties": {"barrier for holes": {"bar": "missed, with an error in a change of 0.63 eV, where 0.5 was allowed and predicting no change gives 1.03", "least_change_taken_as_resolved": "0.65 eV"}}, "failed": {"barrier for electrons": "an error in a change of 1.63 eV, against a bar of 0.50 and 1.60 for predicting no change"}}, "known_limit": "Against 12 measured cases on GaN and SiC, ten of this method's conduction edges were within about 0.8 eV, as often high as low. MgO's was about 3 eV too low, and that of an oxide of Al and Ti 1.5 eV too high. So a change in the barrier for electrons between insulators was no better than predicting none.", "caveats": ["By our own rule, a cell is partly crystallised if its cations' strongest Bragg peak is over half a perfect crystal's. Glassy ones have 0.15 to 0.4 of it, and some lie between.", "The hybrid's gaps of these glasses can miss those of real films by about 2 eV either way. Silica's is 9.9 eV against a measured 8.9 (Afanas'ev and Stesmans, 2000), and MgO's barriers on GaN are 2.3 eV for holes and 0.1 for electrons, against a measured 1.2 and 2.8 (Supardan and colleagues, 2019)."], "percent_of_stacks_with_a_gap": 70.0, "channel_gap_ev": 3.137, "values": {"electron_barrier_ev": -1.064, "hole_barrier_ev": 2.039, "insulator_gap_ev": 4.112, "density_g_cm3": 4.669, "optical_permittivity": 3.442}, "standard_errors_of_sampling": {"electron_barrier_ev": 0.147, "hole_barrier_ev": 0.153, "insulator_gap_ev": 0.051, "density_g_cm3": 0.052, "optical_permittivity": 0.026}, "tests_of_the_structures": {"stacks": {"calculated": 10, "passed": 10}, "cells_of_the_glass": {"calculated": 6, "passed": 6}}, "definitions": "The barrier for holes is the channel's valence edge less the insulator's, and that for electrons is the insulator's conduction edge less the channel's. By our own rule, the glass's valence edge passes over one filled level for every 20 anions, which in oxides usually puts it 0.2 to 0.7 eV under the highest, and with nitrogen can put it further. Its conduction edge passes over up to as many empty levels that are spread over fewer than ten atoms.", "run_times": ["r²SCAN and HSE06 on the channel's crystal in our DFT code (8 atoms): 8 s on 16 vCPUs (Intel Xeon).", "melt and quench of the insulator on the channel with PET-MAD, 10 runs (285 atoms): 928 to 1,990 s each on 16 vCPUs (AMD EPYC).", "r²SCAN relaxation of the stack in our DFT code, 10 runs (381 atoms): 264 to 814 s each on 16 vCPUs (AMD EPYC, Intel Xeon).", "melt, quench and vibrations of the glass with PET-MAD, on its energy's gradient, 6 runs (105 atoms): 3,597 to 3,762 s each on 4 vCPUs (AMD EPYC).", "r²SCAN relaxation of the glass in our DFT code, 6 runs (105 atoms): 174 to 749 s each on 16 vCPUs (AMD EPYC, Intel Xeon).", "levels of the glass in our DFT code, once with HSE06 and twice with dielectric-dependent PBE0, 6 runs (105 atoms): 335 to 688 s each on 16 vCPUs (AMD EPYC, Intel Xeon)."]}